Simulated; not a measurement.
{"material": "amorphous SiO₂/largely crystalline HfO₂ with an oxide layer of 75% Mg and 25% Pr", "family": "dipole layers between amorphous silica and largely crystalline hafnia", "design": {"dopant": "Mg", "codopant": "Pr", "share": 25}, "added_cations_1e14_per_cm2": {"Mg": 5.44, "Pr": 1.81}, "method": "Learned potentials made this structure. NEP89 quenched the two films, and PET-MAD relaxed them, and then, with every mass set to 25 u, melted the middle of the stack at 5000 K, held it at 3200 K for 4.5 ps, cooled it to 1400 K in 9 ps and then to 100 K, and relaxed it. r²SCAN in our DFT code at 500 eV (PAW, Γ point, dipole correction) then relaxed it for up to 12 steps, towards 0.12 eV/Å. Atoms tagged 0 stayed where the potentials put them, and those tagged 2 moved as one body. The undoped stacks' and crystalline oxides' values were calculated beforehand in our DFT code, with the same PAW files. A threshold shift is the vacuum step of a blank, which is the same stack with a layer of HfO₂, less this stack's. The learned potential is poor for open 4f shells, so it melted La in place of Pr, and only the DFT relaxation tells the two apart. There Pr is trivalent, with its 4f electrons held in the core, so their levels are left out of the gap.", "check_against_measurements": "This method missed its check: for six elements, differences between mean shifts were 0.32 V off, where 0.25 was allowed and predicting no change gives 0.44. That supports a large change's direction, and not its size. The other quantities are unchecked. No measured shift was compared for Pr.", "limits": "There is no silicon channel, gate metal or fixed charge, and the layer was put at the interface by hand. The potentials have no explicit long-range electrostatics. PET-MAD's energies favour large dipoles more than r²SCAN's do, so it probably exaggerates differences between layers. The slab's free faces can set its gap. The melt's height is fixed by an assumed volume for each oxide, which the added thickness mostly repeats.", "note": "This is one small glass. Its step scatters from glass to glass by 0.6 to 1.2 V, depending on the layer, so only the mean of many is a prediction. A state's shares are as our DFT code divides it among the atoms, and another division would give other shares.", "caution": "Some of these results are doubtful; see the notes after them.", "zero_of_the_shifts": "The blank only adds HfO₂ to HfO₂, which should shift nothing, yet its vacuum step lies 0.26 ± 0.05 V from that of the stack with no layer, for an unknown cause. So the zero of these shifts is unsure by about that much, and those from the blank were mostly more negative than the measured ones.", "threshold_shift_of_all_cells_V": {"mean": -0.412, "standard_error": 0.072, "cells": 128, "mean_from_the_stack_with_no_layer": -0.147}, "r2SCAN": {"vacuum_step_hafnia_less_silica_eV": -1.75, "slab_gap_eV": 4.2, "highest_filled_state_shares": {"O": 0.95, "Si": 0.03, "Hf": 0.01, "Mg": 0.01, "Pr": 0.0}, "lowest_empty_state_shares": {"O": 0.43, "Si": 0.0, "Hf": 0.53, "Mg": 0.02, "Pr": 0.02}, "threshold_shift_V": -0.075, "largest_force_left_eV_per_angstrom": 0.112, "dopants": {"Mg": {"effective_coordination_number": 4.32, "oxygen_bond_angstrom": 2.024, "share_of_its_oxygens_on_Si": 0.33, "share_of_its_oxygens_on_Hf": 0.67}, "Pr": {"effective_coordination_number": 5.43, "oxygen_bond_angstrom": 2.492, "share_of_its_oxygens_on_Si": 0.42, "share_of_its_oxygens_on_Hf": 0.83}}, "Si_O_Si_bridges": 42, "oxygens_on_one_Si": 12, "O_O_bonds": 0}, "structure_from_the_learned_potentials": {"cell_angstrom": [10.5, 10.5, 28.0], "elements": "O Si O O O O O O Si Si O O O Si O O O Si O O Si O O O Si Si O Si Si Si Si O O O O O O Si Si O Si O Si O O O O O Si Si O O O Si O O O Si O O Si O Si O O Si Si O O O O O Hf O O O Hf O O O O O O O O O Hf O Hf O O O O O O O Hf O O O O O Hf O Hf O O O Hf O Hf Hf Hf O O O Hf O Hf Hf O O O Hf Hf O Hf O Hf O O Hf O O O Hf O Hf Hf Hf O Hf O O O Mg Mg Mg O O Mg Mg O O O Mg O Pr Pr O O", "tags": "11000011000111110101000110110001100010001001010111000100100101010110100021211122221122221212212211122111121222221212111121122122212211111212211111111111111111111", "positions_angstrom": [[10.436, 4.259, 14.537], [0.68, 1.299, 9.102], [7.84, 9.416, 5.489], [8.157, 5.403, 7.279], [1.144, 0.239, 5.736], [3.814, 4.537, 5.477], [7.236, 8.763, 9.854], [6.705, 0.859, 9.552], [5.002, 1.686, 6.012], [2.759, 5.348, 6.439], [5.724, 2.92, 5.266], [5.003, 8.547, 12.489], [4.776, 9.556, 10.013], [4.152, 9.523, 11.515], [9.024, 2.934, 11.982], [8.618, 7.543, 11.79], [7.448, 3.324, 8.787], [9.955, 3.684, 10.855], [1.737, 1.59, 7.858], [2.54, 9.165, 11.624], [8.158, 5.497, 5.651], [0.932, 2.723, 5.538], [3.029, 6.828, 5.858], [9.27, 4.747, 9.783], [6.452, 6.403, 15.135], [9.995, 9.21, 8.542], [9.798, 8.856, 10.095], [2.235, 4.686, 12.039], [6.322, 9.556, 6.056], [4.019, 7.942, 6.474], [8.679, 4.283, 8.329], [5.161, 5.585, 9.868], [2.595, 3.624, 13.284], [1.177, 5.092, 6.338], [6.14, 9.698, 7.673], [0.122, 8.522, 5.493], [0.665, 4.404, 11.677], [4.744, 5.787, 8.336], [5.435, 4.437, 5.72], [9.903, 0.354, 8.591], [8.647, 6.834, 13.195], [5.652, 0.36, 5.395], [0.051, 3.935, 6.116], [5.21, 4.642, 12.277], [9.838, 3.474, 7.511], [5.275, 2.943, 10.056], [8.956, 8.503, 7.529], [1.58, 0.637, 10.282], [2.179, 0.287, 11.738], [6.225, 2.276, 8.93], [4.578, 7.365, 7.91], [5.369, 8.294, 5.642], [9.338, 4.465, 5.162], [8.412, 8.889, 10.957], [8.583, 6.984, 5.251], [2.973, 9.179, 6.383], [0.056, 2.566, 9.858], [1.333, 9.26, 6.34], [5.412, 1.902, 7.557], [3.106, 4.117, 10.771], [9.041, 8.372, 5.907], [4.881, 6.457, 14.659], [1.845, 1.586, 6.239], [7.954, 10.002, 12.026], [5.596, 4.886, 7.283], [4.714, 4.262, 10.771], [6.191, 9.841, 9.27], [3.397, 1.702, 5.829], [1.323, 0.867, 12.973], [3.217, 5.222, 8.022], [0.969, 8.95, 7.897], [6.674, 5.241, 5.022], [6.431, 7.713, 22.552], [6.899, 2.365, 13.835], [10.387, 5.974, 22.925], [1.885, 6.11, 15.844], [9.871, 0.72, 18.711], [9.015, 2.515, 19.308], [2.329, 9.471, 22.972], [5.134, 9.462, 22.922], [2.648, 4.215, 21.149], [10.428, 4.226, 20.962], [4.092, 7.663, 17.21], [6.032, 1.296, 17.214], [2.33, 5.965, 22.966], [7.904, 0.716, 21.161], [6.43, 0.714, 22.549], [7.576, 9.467, 22.978], [0.002, 5.919, 15.656], [10.434, 0.718, 20.965], [3.988, 6.032, 19.31], [10.38, 2.478, 22.916], [2.653, 0.716, 21.157], [3.963, 9.356, 19.324], [5.184, 7.708, 20.964], [7.906, 7.72, 21.168], [2.603, 9.219, 17.634], [0.819, 2.15, 18.32], [1.67, 4.484, 18.26], [5.177, 4.212, 20.956], [2.324, 2.47, 22.967], [2.192, 2.344, 15.723], [5.003, 0.617, 18.788], [9.152, 9.41, 19.402], [8.498, 3.606, 13.875], [10.436, 7.732, 20.972], [2.675, 6.146, 12.442], [7.9, 4.222, 21.155], [3.768, 5.965, 21.439], [7.571, 2.467, 22.967], [9.018, 5.97, 21.452], [1.18, 4.219, 22.545], [2.936, 5.906, 17.524], [5.183, 0.709, 20.961], [4.146, 2.508, 19.237], [5.133, 5.958, 22.917], [5.457, 7.558, 18.791], [3.321, 0.66, 17.648], [10.356, 7.864, 18.832], [10.27, 4.056, 18.778], [5.129, 2.466, 22.914], [0.702, 9.777, 17.944], [6.313, 9.395, 18.268], [1.186, 7.72, 22.555], [1.18, 0.719, 22.55], [4.056, 4.213, 17.105], [3.769, 9.466, 21.444], [7.576, 5.963, 22.976], [9.013, 2.471, 21.442], [6.527, 5.903, 18.818], [10.386, 9.478, 22.936], [3.764, 2.466, 21.438], [2.274, 9.108, 15.709], [5.536, 9.492, 15.219], [8.887, 0.309, 17.055], [6.915, 10.198, 16.459], [1.742, 7.442, 18.413], [6.426, 4.215, 22.544], [1.081, 2.556, 14.143], [9.022, 9.471, 21.456], [2.654, 7.718, 21.16], [2.678, 2.647, 17.639], [9.663, 1.834, 14.366], [9.448, 6.019, 19.297], [9.709, 7.462, 16.956], [5.192, 4.386, 18.977], [8.297, 0.932, 13.238], [4.517, 6.576, 12.658], [7.211, 7.265, 13.916], [8.092, 9.983, 14.709], [8.1, 6.105, 17.684], [4.031, 8.257, 15.222], [3.828, 0.614, 11.959], [8.561, 5.296, 12.9], [6.833, 7.097, 16.522], [6.62, 9.16, 13.562], [9.834, 7.259, 14.237], [4.971, 3.52, 14.34], [10.267, 9.649, 15.462], [6.942, 4.828, 15.029], [9.482, 4.743, 17.054]]}, "structure_after_r2SCAN": {"cell_angstrom": [10.5, 10.5, 28.0], "elements": "O Si O O O O O O Si Si O O O Si O O O Si O O Si O O O Si Si O Si Si Si Si O O O O O O Si Si O Si O Si O O O O O Si Si O O O Si O O O Si O O Si O Si O O Si Si O O O O O Hf O O O Hf O O O O O O O O O Hf O Hf O O O O O O O Hf O O O O O Hf O Hf O O O Hf O Hf Hf Hf O O O Hf O Hf Hf O O O Hf Hf O Hf O Hf O O Hf O O O Hf O Hf Hf Hf O Hf O O O Mg Mg Mg O O Mg Mg O O O Mg O Pr Pr O O", "tags": "11000011000111110101000110110001100010001001010111000100100101010110100021211122221122221212212211122111121222221212111121122122212211111212211111111111111111111", "positions_angstrom": [[10.456, 4.031, 14.385], [0.69, 1.279, 9.085], [7.84, 9.416, 5.489], [8.157, 5.403, 7.279], [1.144, 0.239, 5.736], [3.814, 4.537, 5.477], [7.228, 8.657, 9.754], [6.757, 0.817, 9.538], [5.002, 1.686, 6.012], [2.759, 5.348, 6.439], [5.724, 2.92, 5.266], [4.952, 8.373, 12.396], [4.799, 9.515, 9.975], [4.118, 9.37, 11.433], [9.055, 2.809, 11.919], [8.547, 7.318, 11.612], [7.448, 3.324, 8.787], [9.954, 3.64, 10.828], [1.737, 1.59, 7.858], [2.511, 8.988, 11.451], [8.158, 5.497, 5.651], [0.932, 2.723, 5.538], [3.029, 6.828, 5.858], [9.262, 4.724, 9.788], [6.431, 6.223, 15.012], [9.995, 9.21, 8.542], [9.804, 8.812, 10.085], [2.227, 4.572, 11.98], [6.322, 9.556, 6.056], [4.019, 7.942, 6.474], [8.679, 4.283, 8.329], [5.138, 5.532, 9.872], [2.567, 3.428, 13.156], [1.177, 5.092, 6.338], [6.14, 9.698, 7.673], [0.122, 8.522, 5.493], [0.648, 4.384, 11.639], [4.744, 5.787, 8.336], [5.435, 4.437, 5.72], [9.903, 0.354, 8.591], [8.612, 6.658, 13.044], [5.652, 0.36, 5.395], [0.051, 3.935, 6.116], [5.197, 4.488, 12.229], [9.838, 3.474, 7.511], [5.271, 2.854, 10.026], [8.956, 8.503, 7.529], [1.578, 0.556, 10.229], [2.141, 0.095, 11.657], [6.256, 2.234, 8.913], [4.578, 7.365, 7.91], [5.369, 8.294, 5.642], [9.338, 4.465, 5.162], [8.384, 8.725, 10.871], [8.583, 6.984, 5.251], [2.973, 9.179, 6.383], [0.112, 2.562, 9.832], [1.333, 9.26, 6.34], [5.412, 1.902, 7.557], [3.085, 4.033, 10.691], [9.041, 8.372, 5.907], [4.868, 6.252, 14.537], [1.845, 1.586, 6.239], [7.904, 9.798, 11.962], [5.596, 4.886, 7.283], [4.693, 4.164, 10.719], [6.217, 9.807, 9.255], [3.397, 1.702, 5.829], [1.246, 0.594, 12.897], [3.217, 5.222, 8.022], [0.969, 8.95, 7.897], [6.674, 5.241, 5.022], [6.411, 7.455, 22.34], [6.874, 2.163, 13.766], [10.367, 5.716, 22.714], [1.848, 5.886, 15.654], [9.855, 0.471, 18.522], [8.996, 2.268, 19.101], [2.309, 9.212, 22.761], [5.114, 9.204, 22.71], [2.628, 3.957, 20.937], [10.408, 3.968, 20.75], [4.054, 7.416, 17.002], [6.02, 1.08, 17.073], [2.31, 5.706, 22.755], [7.883, 0.458, 20.949], [6.409, 0.455, 22.337], [7.555, 9.209, 22.766], [-0.022, 5.714, 15.431], [10.414, 0.459, 20.753], [3.965, 5.772, 19.095], [10.359, 2.22, 22.704], [2.633, 0.457, 20.946], [3.924, 9.092, 19.121], [5.164, 7.449, 20.752], [7.886, 7.462, 20.956], [2.574, 8.969, 17.433], [0.789, 1.906, 18.097], [1.659, 4.229, 18.07], [5.157, 3.954, 20.744], [2.303, 2.211, 22.756], [2.226, 2.114, 15.532], [4.961, 0.364, 18.596], [9.136, 9.151, 19.2], [8.475, 3.39, 13.811], [10.416, 7.473, 20.761], [2.696, 6.01, 12.426], [7.88, 3.963, 20.944], [3.748, 5.706, 21.227], [7.55, 2.208, 22.755], [8.998, 5.712, 21.24], [1.16, 3.961, 22.333], [2.906, 5.657, 17.321], [5.163, 0.451, 20.749], [4.104, 2.26, 19.041], [5.112, 5.7, 22.706], [5.428, 7.308, 18.572], [3.293, 0.407, 17.446], [10.337, 7.608, 18.63], [10.251, 3.802, 18.553], [5.108, 2.207, 22.702], [0.679, 9.526, 17.755], [6.269, 9.161, 18.104], [1.166, 7.462, 22.344], [1.16, 0.461, 22.338], [4.043, 3.961, 16.869], [3.749, 9.208, 21.232], [7.555, 5.705, 22.764], [8.993, 2.212, 21.23], [6.5, 5.647, 18.606], [10.365, 9.22, 22.724], [3.744, 2.208, 21.226], [2.213, 8.859, 15.519], [5.467, 9.303, 15.086], [8.849, 0.059, 16.9], [6.885, 9.973, 16.307], [1.718, 7.188, 18.222], [6.406, 3.956, 22.332], [1.065, 2.331, 13.996], [9.002, 9.212, 21.244], [2.634, 7.46, 20.948], [2.656, 2.393, 17.447], [9.64, 1.627, 14.281], [9.421, 5.766, 19.082], [9.698, 7.248, 16.744], [5.176, 4.133, 18.762], [8.251, 0.722, 13.188], [4.55, 6.402, 12.534], [7.177, 7.076, 13.779], [8.043, 9.752, 14.577], [8.074, 5.849, 17.472], [3.97, 8.051, 15.003], [3.77, 0.423, 11.951], [8.547, 5.107, 12.864], [6.815, 6.957, 16.385], [6.572, 8.978, 13.445], [9.824, 7.118, 14.046], [4.916, 3.368, 14.291], [10.231, 9.348, 15.341], [6.927, 4.655, 14.975], [9.476, 4.512, 16.836]]}, "notes_on_the_results": {"known_limit": "Where our DFT code holds a lanthanide's 4f shell in the core, it uses pslibrary's PAW files with an added f projector. That projector was set by agreement with VASP, so a repeat in VASP isn't wholly independent. "}, "run_times": ["melt and quench of 2 cells with the learned potential PET-MAD, 64 runs (161 atoms): 2,188 to 4,863 s each on 4 vCPUs (AMD EPYC, Intel Xeon).", "r²SCAN relaxation in our DFT code, 128 runs (161 atoms): 121 to 919 s each on 16 vCPUs (AMD EPYC, Intel Xeon).", "HSE06 single point in our DFT code, 4 runs (161 atoms): 596 to 662 s each on 16 vCPUs (AMD EPYC)."]}